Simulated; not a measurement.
{"formula": "Mg2ZnS3", "space_group": "Cc", "property": "doping limits", "method": {"name": "r²SCAN supercells of the charged native defects, at one k-point, corrected for their size, and set against HSE06's band edges", "program": "VASP 6.6.1, with our DFT code for the band edges and the permittivity, and pydefect 0.10.1 for the correction", "known_error": "Where two crystals' limits differed by 0.75 eV or more, the one with the lower value had reached the higher measured carrier density in 26 of 26 p-type pairs, mostly against three oxides, and 36 of 47 n-type ones, and in wide gaps the limits can be too hopeful by 0.7 eV or more."}, "notes": ["The limits are from vacancies of Mg, Zn and S; interstitial Mg, Zn and S; the antisites S on Mg, S on Zn, Mg on S and Zn on S. Net charges are in brackets, with any spin. With its electrons paired, each is taken at its usual charges, or, if it has none, at growing charges of both signs, up to one that is too great for it, and beyond 4 only as far as its ions' full charges lead. Unpaired electrons are tried where one of those states has a level for them. A listed state needn't be the defect's stable one anywhere in the gap, and at a high charge may include carriers that the host traps beside it. The supercell has 48 atoms, and its images lie 10.4 Å apart. There, at one mean-value k-point, away from Γ, VASP relaxed 105 defect structures with PBEsol, and then, with r²SCAN, each defect's best at each charge that it held. A relaxation stops, often at its first step in the second functional, once it is predicted to gain under 4 meV more in the first or 8 meV in the second, and that gain is counted. One that runs out of steps may have up to 50 meV left. The size correction (after Kumagai and Oba) uses a static permittivity of 7.0.", "A limit is the Fermi level at which the first of these native defects costs nothing, and says nothing of whether a dopant dissolves or is shallow.", "The remaining notes are on the crystal's structure and ground state.", "The gap in r²SCAN is typically 20 to 30% too narrow, by our tests."], "structure": {"cell": {"a": 6.821, "b": 11.833, "c": 6.811, "beta": 109.32}, "sites": [["Mg", "4a", 0, 0.0836, 0], ["Mg", "4a", 0.001, 0.2529, 0.5003], ["Zn", "4a", 0.0017, 0.4187, 0.0016], ["S", "4a", 0.3662, 0.4156, 0.1202], ["S", "4a", 0.3795, 0.2439, 0.6211], ["S", "4a", 0.3816, 0.0777, 0.1346]], "relaxed_in": "r²SCAN", "starting_structure": "a calculated one from the Alexandria database"}, "values": {"host_band_gap_eV": 4.1, "p_type_limit_above_valence_band_eV": 0.28, "n_type_limit_below_conduction_band_eV": 0.12, "growth_for_these_limits": "the best for each doping"}, "ground_state": {"method": "r²SCAN", "program": "our DFT code", "energy_above_hull_meV_per_atom": 31, "magnetic_order": "none"}, "notes_on_the_results": {"notes": ["Aligned by the mean electrostatic potential, HSE06's valence-band top lies 0.46 eV below r²SCAN's, and its conduction-band bottom 0.05 eV above r²SCAN's, whose gap is 3.59 eV with the supercell's settings. The chemical potentials are bounded by the crystal's competing phases, calculated in our DFT code with r²SCAN at 0 K. Any lower form of its own formula is ignored. These energies put the crystal 31 meV per atom above its competing phases of other formulas, so it is taken as level with them, which narrows the chemical potentials' range or fixes them.", "p-type limit: 0.28 eV, counted from the valence-band top into the gap. With the Fermi level there, interstitial Zn (2+) costs nothing. This is with chemical potentials, counted from the elements at 0 K, of −3.35 eV for Mg, −1.96 eV for Zn and 0.00 eV for S, in equilibrium with elemental S, solid MgS from the Materials Project and solid ZnS from the Materials Project.", "In that growth, with the Fermi level at the valence-band top, the formation energies, in the order in which the donors would pin it, are −0.55 eV for interstitial Zn (2+), −0.43 eV for interstitial Mg (2+), 0.09 eV for the S vacancy (2+), 0.71 eV for S on Mg (3+, spin 1/2), 0.70 eV for S on Mg (2+), 1.15 eV for S on Zn (3+, spin 1/2), 0.84 eV for S on Zn (2+), 1.72 eV for Zn on S (4+), 1.73 eV for S on Mg (4+), 1.78 eV for Mg on S (4+), 2.40 eV for S on Zn (4+), 2.32 eV for Zn on S (3+, spin 1/2), 2.71 eV for Mg on S (3+, spin 1/2), 1.13 eV for S on Mg (+, spin 1/2), 1.23 eV for S on Zn (+, spin 1/2), 2.79 eV for Zn on S (2+), 3.72 eV for Mg on S (2+), 2.40 eV for the S vacancy (+, spin 1/2), 2.67 eV for interstitial Zn (+, spin 1/2), 4.91 eV for Zn on S (+, spin 1/2) and 6.24 eV for Mg on S (+, spin 1/2). Where a defect costs more at a greater charge, by these energies it never takes that charge with the Fermi level in the gap. For a lower form of Mg on S (4+) there is only a rough estimate from PBEsol, by which it would pin the Fermi level later. Interstitial Zn (2+) has 4 S at 2.33 Å.", "n-type limit: 0.12 eV, counted from the conduction-band bottom into the gap. With the Fermi level there, the Mg vacancy (2−) costs nothing. The mean of this limit and that from DD-RSH-CAM's edge is too near zero to tell whether n-type doping is hindered. This is with chemical potentials, counted from the elements at 0 K, of −1.39 eV for Mg, 0.00 eV for Zn and −1.96 eV for S, in equilibrium with elemental Zn, solid MgS from the Materials Project and solid ZnS from the Materials Project.", "In that growth, with the Fermi level at the conduction-band bottom, the formation energies, in the order in which the acceptors would pin it, are −0.23 eV for the Mg vacancy (2−), −0.11 eV for the Zn vacancy (2−), 2.02 eV for the S vacancy (2−), 2.12 eV for interstitial S (2−), 5.37 eV for Zn on S (4−), 2.79 eV for S on Mg (2−), 4.24 eV for Zn on S (3−, spin 1/2), 3.17 eV for Zn on S (2−), 6.48 eV for Mg on S (4−), 5.52 eV for Mg on S (3−, spin 1/2), 2.11 eV for the Mg vacancy (−, spin 1/2), 2.15 eV for the S vacancy (−, spin 1/2), 2.25 eV for the Zn vacancy (−, spin 1/2), 4.87 eV for Mg on S (2−), 2.92 eV for Zn on S (−, spin 1/2), 3.05 eV for interstitial S (−, spin 1/2), 4.29 eV for Mg on S (−, spin 1/2) and 4.42 eV for S on Mg (−, spin 1/2). Where a defect costs more at a greater charge, by these energies it never takes that charge with the Fermi level in the gap. For S on Mg (4−) there is only a rough estimate from PBEsol, by which it would pin the Fermi level later. Around the Mg vacancy (2−), its 4 nearest S (at first 2.45 Å away) move by under 0.05 Å on average.", "HSE06 often falls short in a gap this wide. DD-RSH-CAM, a hybrid whose exact exchange follows the crystal's screening in r²SCAN, puts the band edges 5.0 eV apart, by our DFT code and without spin–orbit coupling. With its edges in place of HSE06's, the same defects would give a p-type limit of 0.89 eV and an n-type limit of 0.45 eV. In our tests on four oxides and nitrides, published n-type limits lay within about 0.2 eV of DD-RSH-CAM's, and three p-type ones between the two hybrids'."]}, "run_times": {"this_property": ["Our DFT code, r²SCAN single point (12 atoms, 36 k-points): 10 s on 4 vCPUs (Intel Xeon Platinum 8488C).", "Our DFT code, HSE06 single point with band energies (12 atoms, 3×3×3 k-mesh, bands at 2 k-points): 57 s on 16 vCPUs (AMD EPYC).", "Our DFT code, r²SCAN single point with band energies (12 atoms, 80 k-points, bands at 4 k-points): 16 s on 4 vCPUs (Intel Xeon 6975P-C).", "Our DFT code, r²SCAN DFPT Γ-point phonons, permittivity and Born charges with their ground state (12 atoms, 36 k-points, further k-points of its own for the field's response): 44 s on 16 vCPUs (AMD EPYC).", "pydefect, finite-size charge corrections, 144 runs: 2 to 3 s each on 4 vCPUs, summing to 5.1 min.", "Our DFT code, r²SCAN DFPT permittivity and Born charges with their ground state (12 atoms, 36 k-points, further k-points of its own for the field's response): 20 s on 16 vCPUs (AMD EPYC).", "Our DFT code, RPA@r²SCAN dielectric matrix at one q-point with its ground state (12 atoms, 3 k-points, 1,082 empty bands, 150 eV screening cutoff): 29 s on 16 vCPUs (AMD EPYC).", "Our DFT code, DD-RSH-CAM single point (12 atoms, 3×3×3 k-mesh): 61 s on 16 vCPUs (Intel Xeon).", "Our DFT code, DD-RSH-CAM's screened stand-in single point with band energies (12 atoms, 3×3×3 k-mesh, bands at 2 k-points): 72 s on 16 vCPUs (AMD EPYC).", "Its runs, timed or not, include those on the perfect crystal, and any on an element, but not those behind its hull of competing phases."]}}